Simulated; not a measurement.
{"formula": "GdInTe2", "space_group": "R-3m", "property": "magnetic ordering temperature, exchange couplings and magnons", "method": {"name": "r²SCAN+rVV10 fit to collinear orders' energies, with a classical Monte Carlo", "program": "The DFT code and UppASD 6.0.2", "known_error": "Our tests had too few crystals with such spins to give its error."}, "notes": ["These values belong to the calculated collinear order, which may well not be the real one, and another order would have others.", "The couplings are from the energies of collinear orders, with the relaxed crystal held. 14 runs were made, in cells of up to 16 atoms. The k-meshes have 36 to 100 points.", "The Curie–Weiss temperature is much rougher than an ordering temperature, and can have the wrong sign where couplings compete.", "With the same couplings, quantum spins S would have mean-field and Curie–Weiss temperatures (S + 1)/S times as large as these classical ones.", "The model leaves out the spins' dipolar energy, which matters where they order at a few kelvin.", "The values leave out spin–orbit coupling.", "The remaining notes are on the crystal's structure and ground state.", "The ground state's two gaps alone don't show whether spin–orbit coupling has inverted the bands.", "r²SCAN+rVV10 can choose the wrong magnetic order, or give one to a crystal that really has none."], "caution": "Some of these results are doubtful; see the notes after them.", "values": {"neel_temperature_K": null}, "structure": {"cell": {"a": 4.406, "c": 24.065}, "sites": [["Gd", "3a", 0, 0, 0], ["In", "3b", 0, 0, 0.5], ["Te", "6c", 0, 0, 0.2589]], "relaxed_in": "r²SCAN+rVV10", "starting_structure": "a calculated one from the Alexandria database"}, "ground_state": {"method": "r²SCAN+rVV10", "program": "dft", "energy_above_hull_meV_per_atom": 20, "magnetic_order": "antiferromagnetic"}, "notes_on_the_results": {"notes": ["The fit is too poor for any of the figures below to be given as a value. Such a misfit comes from couplings of more than two spins, from orbitals that are filled differently in different orders, or from longer couplings than could be fitted.", "They are fitted to E = −Σ J e·e over pairs of unit vectors, so a positive J favours parallel spins. There are 4 couplings, out to 8.8 Å, which take in those of longer bonds. Of the couplings, 2 are too small to tell from none, and taken as none. The fit misses the energies by 0.41 meV per spin, where those energies span 3.8 meV per spin. The spins are Gd 7.0 μB, by the orders' net moments.", "The chief couplings in meV, each with the first atom's number of such neighbours and how their spins lie: Gd–Gd −0.61 (6 at 4.41 Å, 67% opposed), −0.20 (6 at 8.42 Å, 33% opposed).", "All of one atom's couplings add up to: Gd +0.82 meV. In such a sum each counts as positive where it favours this order. In the model, parallel spins lie 2.8 meV per spin above this order, with the structure held.", "Cooled in UppASD, the model ends in a spiral or canted state, 0.54 meV per spin below this order. That gain is 56.5% of the cooled state's energy. In that state the Gd–Gd pairs at 4.41 Å that are parallel in this order have a mean cosine of −0.77, and the Gd–Gd pairs at 4.41 Å that are opposed in this order have a mean cosine of −0.34. The gain is under twice what the fit misses its own energies by, so it doesn't show which state is really lower.", "In a classical Monte Carlo (UppASD) the cooled state orders at 2.8 K, against 7.3 K in mean field. That state isn't the collinear order that was calculated. In one direction the order has next to no stiffness, so the Monte Carlo's figure depends much on the shape of the sample that was simulated, and isn't given as a value. The Curie–Weiss temperature is −19 K for these classical spins.", "The remaining notes are on the crystal's structure and ground state.", "In r²SCAN+rVV10, a gap as narrow as this crystal's is often half the real one, or less."]}, "run_times": {"this_property": ["r²SCAN+rVV10 single point, 6 runs (8 atoms, spin-polarised): from 13 s (72 k-points) to 20 s (100 k-points) on 4 vCPUs (Intel Xeon), summing to 1.7 min.", "r²SCAN+rVV10 single point, 8 runs (16 atoms, spin-polarised): from 8 s to 24 s (both of those: 48 k-points) on 16 vCPUs, summing to 2.4 min.", "UppASD, classical Heisenberg Monte Carlo temperature scan with the model's ground state (2 spins and 12 couplings per cell, supercells of some thousands of spins): 35 s on 16 vCPUs (AMD EPYC).", "Together these used 54 vCPU-minutes."]}}